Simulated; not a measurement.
{"formula": "SrBi3Ru4O14", "space_group": "C2", "property": "band gap", "method": {"name": "HSE06, without phonons or spin–orbit coupling", "program": "dft", "known_error": "In our tests HSE06 left no gap in two magnets that are measured to have one of about 1 eV or more."}, "notes": ["The calculation keeps the crystal's symmetry, so it could miss a gap that needs orbitals or charges to order, or atoms to pair.", "Spin–orbit coupling, which is left out, can open a gap in a partly filled 4d or 5d shell.", "The remaining notes are on the crystal's structure and ground state.", "A non-collinear magnetic order, of which none was calculated, may be lower.", "Without a U, r²SCAN can turn an insulating oxide or halide with moments into a metal.", "The magnetic orders were compared without spin–orbit coupling, which is strong on Ru, and can change which is lowest.", "r²SCAN can give a metal moments that are too large, or that the real one lacks, and can choose the wrong order."], "structure": {"cell": {"a": 12.665, "b": 7.347, "c": 7.313, "beta": 125.09}, "sites": [["Sr", "2a", 0, 0, 0], ["Bi", "2b", 0, 0.9782, 0.5], ["Bi", "4c", 0.2342, 0.2706, 0.9759], ["Ru", "2a", 0, 0.5033, 0], ["Ru", "2b", 0, 0.5026, 0.5], ["Ru", "4c", 0.2492, 0.7532, 0.4986], ["O", "4c", 0.0739, 0.4962, 0.8227], ["O", "4c", 0.1219, 0.7027, 0.5688], ["O", "4c", 0.127, 0.3087, 0.5794], ["O", "4c", 0.1295, 0.6956, 0.1805], ["O", "4c", 0.1305, 0.0057, 0.8705], ["O", "4c", 0.1298, 0.3091, 0.1771], ["O", "4c", 0.1733, 0.0024, 0.4317]], "relaxed_in": "r²SCAN", "starting_structure": "a guess, made by putting other elements into another crystal's structure, and relaxing or resizing it with learned potentials"}, "values": {"band_gap_eV": 0.0}, "ground_state": {"method": "r²SCAN", "program": "dft", "energy_above_hull_meV_per_atom": 0, "band_gap_eV": 0.0, "band_gap_with_spin_orbit_eV": 0.0, "magnetic_order": "ferrimagnetic"}, "notes_on_the_results": {"notes": ["It isn't counted as a half-metal in HSE06: the majority spin has a gap of 0.59 eV, but the Fermi level lies at or beyond its lower edge.", "The remaining notes are on the crystal's structure and ground state.", "The crystal's relaxation began in space group P1 with 22 atoms in the primitive cell, and ended within 0.03 Å of the higher symmetry of space group C2."]}, "run_times": {"this_property": ["HSE06 single point with band energies, 2 runs (22 atoms, 60 k-points, bands at 12 k-points, spin-polarised): 5.8 to 5.9 min each on 16 vCPUs (AMD EPYC).", "PBEsol+U single point, 6 runs (22 atoms, 12 k-points, spin-polarised): 18 to 27 s each on 4 vCPUs (AMD EPYC), summing to 2.5 min.", "PBEsol+U search for the lowest filling of the orbitals (22 atoms, 12 k-points, spin-polarised, light settings): 7.2 min on 4 vCPUs (AMD EPYC).", "Together these used 3.8 vCPU-hours."]}}